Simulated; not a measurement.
{"formula": "ScTeCl", "space_group": "Pmmn", "property": "one free layer's structure and bands, and the energy to peel it off the crystal", "method": {"name": "r²SCAN+rVV10, with HSE06 for the gap that is marked so", "program": "dft", "known_error": "In our tests its exfoliation energies lay within the wide scatter of measurements for three crystals and 35% under the one measurement for a fourth, the gaps of 11 monolayers were on average a fifth narrower than tunnelling spectra give on a substrate (which itself narrows them), and the ionisation energies of three dichalcogenides were within 0.15 eV of the usual values on a substrate, so that with the narrow gaps their affinities came out 0.4 to 0.6 eV too large, while wide-gap BN's ionisation energy was 1.5 eV too small. Those tests were all without HSE06."}, "notes": ["X lies along the layer's a, and Y along its b.", "The layer's other figures leave out spin–orbit coupling.", "The shortest contact between the crystal's layers is Te–Cl.", "The layer was relaxed with about 14 Å of vacuum between its images, keeping its symmetry, and wasn't tested for distortions or unstable vibrations. Its cell is converged to about 0.3% by its stress, with any steps made between relaxations in fixed cells.", "The space group and the ground state are the bulk crystal's, as are the sizes of the errors in the later notes, though their warnings about the method hold for the layer too."], "caution": "Some of these results are doubtful; see the notes after them.", "values": {"exfoliation_energy_meV_per_Å2": 12.6, "exfoliation_energy_meV_per_atom": 47, "exfoliation_energy_from_a_better_stacking_meV_per_Å2": 13.3, "layer_band_gap_eV": 0.71, "layer_gap_is_direct": false, "layer_least_direct_gap_eV": 1.01, "layer_valence_top_at": "Γ", "layer_conduction_bottom_at": "a point 0.9 of the way from Γ to X", "layer_band_gap_hse06_eV": 1.17, "layer_band_gap_with_spin_orbit_eV": 0.65, "layer_ionisation_energy_eV": 5.24, "layer_electron_affinity_eV": 4.54, "layer_magnetic_order": "none", "layer_thickness_between_outermost_nuclei_Å": 5.44, "layer_strain_when_freed_percent": {"least": 0.1, "greatest": 0.3}, "layer_spacing_in_the_crystal_Å": 7.63, "shortest_contact_between_layers_Å": 3.85}, "structure": {"free_layer": {"layer_group_in_its_standard_setting": "pmmn", "cell": {"a": 3.882, "b": 5.813, "gamma": 90.0}, "columns": ["element", "x", "y", "height_Å"], "atoms": [["Sc", 0.75, 0.75, -1.122], ["Sc", 0.25, 0.25, 1.122], ["Te", 0.75, 0.25, -1.055], ["Te", 0.25, 0.75, 1.055], ["Cl", 0.25, 0.75, -2.718], ["Cl", 0.75, 0.25, 2.718]], "relaxed_in": "r²SCAN+rVV10"}, "bulk_crystal": {"origin_choice": 2, "cell": {"a": 3.877, "b": 5.798, "c": 7.634}, "sites": [["Sc", "2a", 0.25, 0.25, 0.1497], ["Te", "2b", 0.25, 0.75, 0.1355], ["Cl", "2b", 0.25, 0.75, 0.6402]], "relaxed_in": "r²SCAN+rVV10", "starting_structure": "a calculated one, made by putting other elements into a structure from the Materials Project or the Crystallography Open Database and relaxing it with the learned potential PET-OMat"}}, "ground_state": {"method": "r²SCAN+rVV10", "program": "dft", "energy_above_hull_meV_per_atom": 42, "magnetic_order": "none"}, "notes_on_the_results": {"notes": ["By an estimate from runs of rigid layers, the crystal would gain 0.7 meV/Å² by sliding its layers to another stacking.", "Where the edges lie is less sure than the gap, since other valleys may come close.", "In HSE06, by the DFT code, at the same positions and without spin–orbit coupling, the layer's gap is 1.17 eV, indirect by 0.34 eV. The crystal's gap in HSE06 is 1.09 eV.", "In the DFT code's r²SCAN+rVV10, the layer's gap is 0.65 eV with spin–orbit coupling and 0.71 eV without.", "The remaining notes are on the crystal's structure and ground state.", "At its size, the gap in r²SCAN+rVV10 is typically 20 to 40% too narrow, by our tests, and can be under half the real one."]}, "run_times": {"this_property": ["r²SCAN+rVV10 single point, 20 runs (6 atoms): from 9 s (30 k-points) to 33 s (240 k-points) on 4 vCPUs (Intel Xeon), summing to 6.0 min.", "r²SCAN+rVV10 single point, 12 runs (6 atoms, 240 k-points): 8 to 30 s each on 16 vCPUs (Intel Xeon), summing to 2.2 min.", "r²SCAN+rVV10 relaxation in a fixed cell, 4 runs (6 atoms, 48 k-points, cell with vacuum, 4 steps): 18 to 23 s each on 4 vCPUs (Intel Xeon), summing to 80 s.", "r²SCAN+rVV10 single point with band energies, 2 runs (6 atoms, 48 k-points, bands at 81 k-points, cell with vacuum): 8 to 10 s each on 16 vCPUs (Intel Xeon).", "r²SCAN+rVV10 single point with band energies, 4 runs (6 atoms, 48 k-points, cell with vacuum): from 12 s (bands at 7 k-points) to 33 s (bands at 23 k-points) on 4 vCPUs (Intel Xeon), summing to 75 s.", "HSE06 single point with band energies, 2 runs (6 atoms, bands at 2 k-points): 19 s (30 k-points) and 62 s (108 k-points) on 16 vCPUs (Intel Xeon).", "r²SCAN+rVV10+SOC single point with band energies (6 atoms, 30 k-points, bands at 15 k-points): 19 s on 16 vCPUs (Intel Xeon).", "Together these used 1.7 vCPU-hours."]}}